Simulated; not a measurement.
{"formula": "ErAuSn", "space_group": "F-43m", "property": "Mössbauer parameters", "of": {"nucleus": "197Au"}, "method": {"name": "r²SCAN", "program": "our DFT code", "known_error": "In our tests on ten salts, and no alloy, its splittings missed the measured ones by 0.4 mm/s on average, and by as much where they were small."}, "notes": ["The parameters are for atoms at rest. They are calculated with harder PAW data than usual. Velocities are for the γ ray of 77.3 keV.", "The line was fitted to shifts from −1.47 to +2.45 mm/s, so one outside that range may be further off.", "The values leave out spin–orbit coupling.", "The remaining notes are on the crystal's structure and ground state.", "Er is calculated as trivalent, with its 4f electrons held in the core, so their moment and levels are left out. Its PAW file is pslibrary's, regenerated with an added f projector that was set by agreement with VASP.", "In an intermetallic compound, boride, carbide or silicide of a transition metal, the gap in r²SCAN can be too wide as well as too narrow.", "With spin–orbit coupling a gap in r²SCAN is usually too narrow, so it needn't be nearer the real one than the gap without.", "The ground state's values with spin–orbit coupling are our DFT code's without it, plus the changes that VASP finds in r²SCAN, since our DFT code can't add it with our PAW files that hold 4f electrons in the core."], "values": {"sites": {"Au": {"isomer_shift_mm_per_s": null, "quadrupole_splitting_mm_per_s": 0}}}, "structure": {"cell": {"a": 6.639}, "sites": [["Er", "4a", 0, 0, 0], ["Au", "4c", 0.25, 0.25, 0.25], ["Sn", "4b", 0.5, 0.5, 0.5]], "relaxed_in": "r²SCAN", "starting_structure": "a measured one from the Crystallography Open Database"}, "ground_state": {"method": "r²SCAN", "program": "our DFT code", "energy_above_hull_meV_per_atom": 0, "magnetic_order_without_4f_moments": "none"}, "notes_on_the_results": {"notes": ["At Au the isomer shift comes out as +4.74 mm/s.", "By Löwdin's projections, Au's d orbitals hold 9.51 electrons. These counts move charge from anions to cations, so they compare only between sites with like neighbours, and to about 0.03 electron.", "The isomer shift is against a source in Pt, from the density at the nucleus by a straight line that is fitted to the measured shifts of 12 sites. It misses those by nearly a fifth of their range, so the shift isn't given as a value. Any hyperfine field from the 4f moments of Er is left out."]}, "run_times": {"this_property": ["Our DFT code, r²SCAN single point with electric field gradients (3 atoms, 8×8×8 k-mesh, 800 eV cutoff): 5 s on 4 vCPUs (AMD EPYC).", "Our DFT code, r²SCAN single point (3 atoms, 8×8×8 k-mesh): 4 s on 4 vCPUs (AMD EPYC).", "Together these used 36 vCPU-seconds."]}}